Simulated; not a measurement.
{"formula": "C14H14O3", "space_group": "P-1", "property": "electric field gradients and quadrupole couplings", "method": {"name": "r²SCAN+rVV10", "program": "dft", "known_error": "In our tests on 74 crystals, 83 quadrupole couplings of various elements lay typically 10% from the measured ones, and within 25% four times in five, though small ones can be far off."}, "notes": ["The gradients are for atoms at rest. Vzz is the tensor's principal value of largest size. A coupling is the size of eQVzz/h, for the isotope's tabulated quadrupole moment Q (Stone, IAEA, INDC(NDS)-0833, 2021). A site's number counts its element's sites in the structure's order.", "Our tests had no ²H. Where water or a CH₃, NH₃ or NH₄ group turns, a measured coupling is an average, and can be far smaller.", "The remaining notes are on the crystal's structure and ground state.", "In a crystal of molecules, the gap in r²SCAN+rVV10 was typically 35 to 45% narrower than by G₀W₀ in our tests."], "caution": "Some of these results are doubtful; see the notes after them.", "structure": {"cell": {"a": 7.07, "b": 7.41, "c": 10.522, "alpha": 88.47, "beta": 74.18, "gamma": 76.09}, "sites": [["C", "2i", 0.0126, 0.2103, 0.2898], ["C", "2i", 0.0688, 0.4718, 0.1573], ["C", "2i", 0.053, 0.4047, 0.7399], ["C", "2i", 0.1015, 0.2783, 0.1708], ["C", "2i", 0.1114, 0.669, 0.6032], ["C", "2i", 0.1478, 0.4733, 0.617], ["C", "2i", 0.2035, 0.7387, 0.4814], ["C", "2i", 0.2268, 0.1486, 0.0558], ["C", "2i", 0.2787, 0.3559, 0.5081], ["C", "2i", 0.3277, 0.6269, 0.375], ["C", "2i", 0.3705, 0.4277, 0.3863], ["C", "2i", 0.3897, 0.6618, 0.8512], ["C", "2i", 0.4107, 0.7229, 0.2525], ["C", "2i", 0.5016, 0.2917, 0.284], ["H", "2i", 0.0347, 0.0614, 0.3009], ["H", "2i", 0.1348, 0.5284, 0.0641], ["H", "2i", 0.179, 0.1516, 0.6854], ["H", "2i", 0.1675, 0.1773, 0.9696], ["H", "2i", 0.174, 0.8886, 0.4736], ["H", "2i", 0.229, 0.0047, 0.0813], ["H", "2i", 0.2859, 0.5764, 0.8461], ["H", "2i", 0.3032, 0.792, 0.9053], ["H", "2i", 0.3832, 0.1625, 0.0253], ["H", "2i", 0.3581, 0.6881, 0.1698], ["H", "2i", 0.3607, 0.8729, 0.2712], ["H", "2i", 0.4178, 0.1158, 0.4316], ["H", "2i", 0.4242, 0.3114, 0.7792], ["H", "2i", 0.4963, 0.5851, 0.903], ["O", "2i", 0.0786, 0.2217, 0.7622], ["O", "2i", 0.3148, 0.1737, 0.5238], ["O", "2i", 0.4682, 0.8797, 0.6941]], "relaxed_in": "r²SCAN+rVV10", "starting_structure": "a measured one from the Crystallography Open Database"}, "values": {"sites": {"C1": {"Vzz_1e21_V_per_m2": 1.79, "asymmetry": 0.3}, "C2": {"Vzz_1e21_V_per_m2": 1.26, "asymmetry": 0.47}, "C3": {"Vzz_1e21_V_per_m2": -3.52, "asymmetry": 0.17}, "C4": {"Vzz_1e21_V_per_m2": 3.45, "asymmetry": 0.27}, "C5": {"Vzz_1e21_V_per_m2": 3.37, "asymmetry": 0.22}, "C6": {"Vzz_1e21_V_per_m2": 1.05, "asymmetry": 0.66}, "C7": {"Vzz_1e21_V_per_m2": 1.77, "asymmetry": 0.39}, "C8": {"Vzz_1e21_V_per_m2": 0.74, "asymmetry": 0.55}, "C9": {"Vzz_1e21_V_per_m2": -3.5, "asymmetry": 0.56}, "C10": {"Vzz_1e21_V_per_m2": 3.05, "asymmetry": 0.48}, "C11": {"Vzz_1e21_V_per_m2": 0.45, "asymmetry": 0.9}, "C12": {"Vzz_1e21_V_per_m2": 0.86, "asymmetry": 0.9}, "C13": {"Vzz_1e21_V_per_m2": 0.87, "asymmetry": 0.88}, "C14": {"Vzz_1e21_V_per_m2": 4.63, "asymmetry": 0.42}, "H1": {"Vzz_1e21_V_per_m2": 2.87, "asymmetry": 0.09, "isotope": "2H", "quadrupole_coupling_size_MHz": 0.198, "highest_NQR_line_MHz": 0.153}, "H2": {"Vzz_1e21_V_per_m2": 2.91, "asymmetry": 0.08, "isotope": "2H", "quadrupole_coupling_size_MHz": 0.201, "highest_NQR_line_MHz": 0.155}, "H3": {"Vzz_1e21_V_per_m2": 3.39, "asymmetry": 0.15, "isotope": "2H", "quadrupole_coupling_size_MHz": 0.234, "highest_NQR_line_MHz": 0.185}, "H4": {"Vzz_1e21_V_per_m2": 2.69, "asymmetry": 0.03, "isotope": "2H", "quadrupole_coupling_size_MHz": 0.186, "highest_NQR_line_MHz": 0.141}, "H5": {"Vzz_1e21_V_per_m2": 2.86, "asymmetry": 0.1, "isotope": "2H", "quadrupole_coupling_size_MHz": 0.197, "highest_NQR_line_MHz": 0.153}, "H6": {"Vzz_1e21_V_per_m2": 2.82, "asymmetry": 0.05, "isotope": "2H", "quadrupole_coupling_size_MHz": 0.195, "highest_NQR_line_MHz": 0.148}, "H7": {"Vzz_1e21_V_per_m2": 2.78, "asymmetry": 0.03, "isotope": "2H", "quadrupole_coupling_size_MHz": 0.192, "highest_NQR_line_MHz": 0.145}, "H8": {"Vzz_1e21_V_per_m2": 2.81, "asymmetry": 0.03, "isotope": "2H", "quadrupole_coupling_size_MHz": 0.194, "highest_NQR_line_MHz": 0.147}, "H9": {"Vzz_1e21_V_per_m2": 2.81, "asymmetry": 0.03, "isotope": "2H", "quadrupole_coupling_size_MHz": 0.194, "highest_NQR_line_MHz": 0.147}, "H10": {"Vzz_1e21_V_per_m2": 2.81, "asymmetry": 0.02, "isotope": "2H", "quadrupole_coupling_size_MHz": 0.194, "highest_NQR_line_MHz": 0.147}, "H11": {"Vzz_1e21_V_per_m2": 2.8, "asymmetry": 0.05, "isotope": "2H", "quadrupole_coupling_size_MHz": 0.193, "highest_NQR_line_MHz": 0.148}, "H12": {"Vzz_1e21_V_per_m2": 1.15, "asymmetry": 0.43, "isotope": "2H", "quadrupole_coupling_size_MHz": 0.079, "highest_NQR_line_MHz": 0.068}, "H13": {"Vzz_1e21_V_per_m2": 2.83, "asymmetry": 0.02, "isotope": "2H", "quadrupole_coupling_size_MHz": 0.196, "highest_NQR_line_MHz": 0.148}, "H14": {"Vzz_1e21_V_per_m2": 2.83, "asymmetry": 0.02, "isotope": "2H", "quadrupole_coupling_size_MHz": 0.196, "highest_NQR_line_MHz": 0.148}, "O1": {"Vzz_1e21_V_per_m2": 14.5, "asymmetry": 0.62, "Vzz_axis": "at 49° to the line to its nearest atom, an H", "isotope": "17O", "quadrupole_coupling_size_MHz": 8.96, "highest_NQR_line_MHz": 2.52}, "O2": {"Vzz_1e21_V_per_m2": 12.2, "asymmetry": 0.2, "Vzz_axis": "at 63° to the line to its nearest atom, an H", "isotope": "17O", "quadrupole_coupling_size_MHz": 7.55, "highest_NQR_line_MHz": 2.25}, "O3": {"Vzz_1e21_V_per_m2": -13.5, "asymmetry": 0.31, "Vzz_axis": "at 87° to its shortest bond (to C)", "isotope": "17O", "quadrupole_coupling_size_MHz": 8.33, "highest_NQR_line_MHz": 2.45}}}, "ground_state": {"method": "r²SCAN+rVV10", "program": "dft", "energy_above_hull_meV_per_atom": 143, "magnetic_order": "none"}, "notes_on_the_results": {"notes": ["By Löwdin's projections, O1's p orbital along the axis of Vzz holds 1.34 electrons, and the two across it 1.75 each on average; O2's p orbital along the axis of Vzz holds 1.39 electrons, and the two across it 1.72 each on average; O3's p orbital along the axis of Vzz holds 1.79 electrons, and the two across it 1.48 each on average. These counts move charge from anions to cations, so they compare only between sites with like neighbours, and to about 0.03 electron. In our tests such counts followed large changes of a gradient, but not always those of about 10%.", "Where the asymmetry is near 1, Vzz's sign and axis say little.", "The remaining notes are on the crystal's structure and ground state.", "Its volume ends 6% smaller than in the measured structure from which it began. The calculation leaves out thermal and zero-point expansion."]}, "run_times": {"this_property": ["r²SCAN+rVV10 single point with electric field gradients (62 atoms, 90 k-points): 25 s on 16 vCPUs (AMD EPYC).", "r²SCAN+rVV10 single point (62 atoms, 90 k-points): 45 s on 16 vCPUs (AMD EPYC).", "Together these used 19 vCPU-minutes."]}}